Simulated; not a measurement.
{"fragment": "Al(CH3)3", "formula": "AlC3H9", "face": "NiAl(110)", "about": "Part of a network of reactions for the thermal atomic layer deposition of NiAl on itself. The slab was cut from the crystal at rev-vdW-DF2's lattice (a = 2.881 Å), and is 6.2 Å thick, with its lowest 50% of atoms held and Al and Ni outermost. In rev-vdW-DF2 it had the lowest surface energy of 8 endings of 5 low-index faces that aren't polar, each in its smallest cell, at chemical potentials midway between those of the film's equilibria with its two neighbouring solids. In rev-vdW-DF2's tests of this slab with Cl, CO and an adatom, a finer k-mesh than the energies' moved an energy of adsorption by up to 0.02 eV (1.2%), a wider cell (where the site was the same) by 0.01 eV (1.1%), and more held layers by 0.04 eV (2.9%), where the percentages are of those energies' mean size.", "method": "Plane-wave PAW DFT. rev-vdW-DF2 made the structures and vibrations, from starts that learned potentials proposed, and r²SCAN+rVV10, optB88-vdW and RPBE are single points on those structures. optB88-vdW is close kin to rev-vdW-DF2, so their agreement shows little, and RPBE has no dispersion, so it binds large fragments too weakly. A star marks what is adsorbed. Each fragment is alone in its cell on a clean face, where a film that grows is crowded and rough. Energies are electronic, with no zero-point energy unless they say so. The slab is Al32Ni32, with its lowest 32 atoms held, in a cell of 0.94 nm² by 22.5 Å, with a dipole correction. Its k-mesh is 2×2 shifted for structures and 3×3 for energies, which are extrapolated from a Gaussian smearing of 0.2 eV. Each energy had a search for lower electronic states. rev-vdW-DF2's also tested for a magnet, and the other methods have spin only where it found one. Free molecules and solids were relaxed in rev-vdW-DF2 too, in cells and meshes of their own, and each method has one cutoff for them and the slab. Atoms count as bonded within 1.22 times the sum of their covalent radii plus 0.1 Å, and hollows of different stacking aren't told apart. Wavenumbers are with the slab held still, so by the reduced mass the stretch of a bond to one of its atoms is too low, by up to about half where that atom is much the lighter.", "search": "The learned potential PET-MAD relaxed 56 starts, which were made by bringing the free molecule down onto the face, and as that could put its centre on the slab, 48 more that were docked. It then tried 32 changes to the lowest. Another learned potential relaxed 96 more starts. DFT relaxed 5 of the proposed structures.", "known_errors": ["Against 9 binding energies of H, O and small molecules on Ru, Rh and Ir, derived from measurements, the mean absolute error was 0.33 eV (29% of the mean size) in rev-vdW-DF2, 0.49 (43%) in r²SCAN+rVV10, 0.33 (29%) in optB88-vdW and 0.29 (25%) in RPBE. In rev-vdW-DF2, all of them were too strong. RPBE's error is mostly that of NH₃ and two alkanes, which it binds too weakly or not at all. In rev-vdW-DF2, 7 differences between them of over 0.2 eV (0.61 on average) were 25% off, and 100% had the right sign. So rev-vdW-DF2 missed our pass mark (0.2 eV and 25%, with differences under 50% off and 85% right in sign). Trends between faces are barely tested. No measured case had a halogen, a precursor or a large ligand, or was on Mo or a compound.", "In all 26 whole reactions that were checked against tabulated enthalpies (of metal halides, carbonyls and RuO₄), all four methods put the way from the gaseous precursor to the film too far uphill, by a mean 1.6 to 1.9 eV a molecule (47% to 57% of the mean size). Their spread doesn't show this error, and how it's shared among the steps is unknown.", "A random 75 early fragments were searched again, about three times as hard and from another seed. In rev-vdW-DF2 that found a state over 0.1 eV lower (3% of a mean formation energy) in 6 of them, by at most 0.8 eV. The larger ones among them had had about 50 to 65 starts on PET-MAD, where later ones have 112."], "adsorption_energy_eV": {"reaction": "Al(CH3)3(g) → Al(CH3)3*", "rev-vdW-DF2": -0.91, "r²SCAN+rVV10": -1.08, "optB88-vdW": -0.93, "RPBE": 0.05, "range": "1.13 eV, 152% of their mean size (0.17 eV without RPBE)", "signs": "differ, but only by RPBE's"}, "formation_energy_eV": {"reaction": "Al(solid) + 3 CH4(g) → Al(CH3)3* + 1.5 H2(g)", "rev-vdW-DF2": 1.1, "r²SCAN+rVV10": 1.09, "optB88-vdW": 0.89, "RPBE": 2.15, "range": "1.26 eV, 96% of their mean size (0.21 eV without RPBE)", "signs": "agree"}, "desorption": {"about": "Whole, by detailed balance with an ideal gas, assuming that every collision sticks with no barrier, on 15 sites a nm². It may react sooner. The adsorbate's atoms vibrate harmonically on a rigid slab, with imaginary modes and those under 50 cm⁻¹ raised to that, which understates the entropy of what is loosely bound.", "°C": [200, 300, 400], "rev-vdW-DF2_zero_point_change_on_adsorbing_eV": 0.03, "free_energy_of_adsorption_at_10_Pa_eV": {"rev-vdW-DF2": [0.44, 0.71, 0.98], "r²SCAN+rVV10": [0.26, 0.53, 0.8], "optB88-vdW": [0.42, 0.69, 0.95]}, "log10_rate_constant_per_s": {"rev-vdW-DF2": [8.6, 10.2, 11.2], "r²SCAN+rVV10": [6.8, 8.6, 9.9], "optB88-vdW": [8.4, 10.0, 11.0], "range": [1.8, 1.6, 1.3]}, "unbound_at_this_structure_or_too_weakly_bound_for_a_rate_in": ["RPBE"]}, "in_rev-vdW-DF2": {"bonded": "Al to 2 Al and 2 Ni; C to 1 Al", "bonds_to_the_slab_Å": {"Al1–Ni(s)": [2.67, 2.72], "Al1–Al(s)": [2.71, 3.15], "C2–Al(s)": [2.2]}, "own_bonds_Å": {"Al1–C2": 2.2, "Al1–C6": 1.99, "Al1–C10": 1.99}, "bader_charge_e": -0.2, "bader_charges_e": {"Al1": 2.05, "C2": -0.86, "C6": -0.68, "C10": -0.69}, "work_function_eV": {"clean": 4.89, "with_it": 4.75}, "d_band_centre_of_the_bonded_atoms_when_clean_eV": -1.53, "largest_move_of_a_slab_atom_Å": 0.29, "wavenumbers_cm-1": "30 65 83 99 109 139 145 157 165 198 199 262 384 543 564 572 592 609 671 671 707 1156 1162 1205 1352 1383 1389 1392 1396 1410 2876 2900 2905 2951 2972 2976 3006 3009 3011", "poses_and_their_eV_above_it_on_the_structures_mesh": [["Al to 2 Al and 2 Ni; C to 1 Al", 0.0], ["Al to 2 Al and 2 Ni; C to 1 Ni", 0.08]], "structure_Å": "Al1 0.00 0.00 2.17; C2 -1.75 1.30 2.48; H3 -2.74 0.84 2.60; H4 -1.23 1.18 3.45; H5 -1.89 2.39 2.40; C6 -0.57 -1.65 3.13; H7 -1.52 -2.09 2.79; H8 -0.69 -1.37 4.20; H9 0.20 -2.43 3.08; C10 1.49 0.94 3.11; H11 1.69 1.97 2.78; H12 2.44 0.37 3.02; H13 1.22 0.97 4.18; Al(s) -1.56 1.16 0.28; Al(s) 1.87 -1.26 -0.03; Ni(s) 0.96 1.05 -0.15; Ni(s) -0.60 -1.17 -0.15"}, "run_times": ["a search for a fragment's poses with the learned potential PET-MAD (77 atoms): 284 s on 16 vCPUs (AMD EPYC).", "relaxations with a learned potential, and not DFT (77 atoms): 22 s on one shared H100.", "rev-vdW-DF2 relaxation of a slab, 6 runs (64 to 77 atoms): 23 to 228 s each on 16 vCPUs (AMD EPYC).", "rev-vdW-DF2 single point on a slab, with a search for lower electronic states, 4 runs (64 to 77 atoms): 11 to 244 s each on 16 vCPUs (AMD EPYC).", "r²SCAN+rVV10 single point on a slab, with a search for lower electronic states, 2 runs (64 to 77 atoms): 71 to 126 s each on 16 vCPUs (AMD EPYC).", "optB88-vdW single point on a slab, with a search for lower electronic states, 2 runs (64 to 77 atoms): 18 to 39 s each on 16 vCPUs (AMD EPYC).", "RPBE single point on a slab, with a search for lower electronic states, 2 runs (64 to 77 atoms): 17 to 32 s each on 16 vCPUs (AMD EPYC).", "rev-vdW-DF2 force constants of an adsorbate by finite differences in the DFT code, 3 runs (77 atoms): 302 to 387 s each on 16 vCPUs (AMD EPYC)."]}